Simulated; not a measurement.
{"formula": "BiPtSbO6", "space_group": "P-31c", "property": "Seebeck coefficient against doping and temperature", "of": {"carriers": "holes"}, "method": {"name": "Boltzmann equation at a constant relaxation time, on HSE06's bands with spin–orbit coupling, as our own script fitted them to its levels and r²SCAN's", "program": "The DFT code and BoltzTraP2 26.3.1", "known_error": "In our only tests with gaps over 1 eV in r²SCAN, on three oxides and TiCoSb, whose gaps reach 2.2 eV, it fell short of all 14 measured coefficients, typically by a third. Our checks add no k-points between the lines that a note describes, so a value can occasionally be off by several times what they show, above all where many bands cross near an edge, as in a supercell."}, "notes": ["Each mass is that of one parabolic band with as many holes and the same conductivity or Seebeck coefficient.", "The values without an axis are for grains of all orientations side by side.", "While one sign of carrier conducts, the coefficient depends on how the relaxation time changes with energy, and not on its length. The second set of values has scattering in proportion to the density of states, which in doped crystals missed measurements by more, nearly always falling short, and sometimes had the wrong sign.", "The highest power factor is sought among the dopings of 10¹⁷ to 10²¹ per cm³ that give the coefficient the carriers' own sign, and leave the Fermi level within 0.5 eV of the gap.", "Doping only moves the Fermi level in the static crystal's bands, which is crude at 10²¹ per cm³. Phonon drag and polarons are left out, and whether the crystal can be so doped or so heated isn't calculated.", "The remaining notes are on the crystal's structure and ground state.", "In our tests on compounds of Rh, Ir, Pd, Pt or Au with oxygen or a halogen, the gap in r²SCAN was typically 30 to 50% narrower than HSE06's, which may itself be too wide.", "With spin–orbit coupling a gap in r²SCAN is usually too narrow, so it needn't be nearer the real one than the gap without."], "values": {"net_doping_per_cm3": [1e+18, 1e+19, 1e+20, 1e+21], "seebeck_coefficient_microvolt_per_K": {"300 K": [666, 468, 273, 92], "600 K": [727, 529, 330, 131], "900 K": [755, 556, 358, 157]}, "seebeck_coefficient_with_scattering_by_density_of_states_microvolt_per_K": {"300 K": [617, 420, 231, 81], "600 K": [704, 506, 309, 120], "900 K": [740, 541, 343, 146]}, "seebeck_coefficient_by_axis_microvolt_per_K": {"a": {"300 K": [680, 482, 287, 105], "600 K": [747, 549, 350, 152], "900 K": [775, 577, 378, 178]}, "c": {"300 K": [653, 455, 260, 77], "600 K": [704, 506, 307, 100], "900 K": [724, 526, 327, 120]}}, "conductivity_over_relaxation_time_1e18_per_ohm_m_s": {"300 K": [0.016, 0.16, 1.6, 15], "600 K": [0.014, 0.14, 1.4, 13], "900 K": [0.012, 0.12, 1.2, 11]}, "conductivity_over_relaxation_time_by_axis_1e18_per_ohm_m_s": {"a": {"300 K": [0.011, 0.11, 1.1, 12], "600 K": [0.012, 0.12, 1.2, 12], "900 K": [0.011, 0.11, 1.1, 11]}, "c": {"300 K": [0.025, 0.25, 2.5, 21], "600 K": [0.02, 0.2, 1.9, 16], "900 K": [0.015, 0.15, 1.5, 12]}}, "fermi_level_below_the_valence_band_top_eV": {"300 K": [-0.13, -0.07, -0.01, 0.09], "600 K": [-0.32, -0.2, -0.08, 0.07], "900 K": [-0.53, -0.35, -0.17, 0.04]}, "conductivity_mass_in_electron_masses": {"300 K": [1.8, 1.8, 1.8, 1.9], "600 K": [2.0, 2.0, 2.0, 2.2], "900 K": [2.3, 2.3, 2.3, 2.5]}, "seebeck_mass_in_electron_masses": {"300 K": [3.8, 3.8, 3.8, 3.3], "600 K": [3.1, 3.1, 3.0, 2.5], "900 K": [2.5, 2.5, 2.5, 2.2]}, "highest_power_factor_over_relaxation_time_1e10_W_per_m_K2_s": {"300 K": 16, "600 K": 25, "900 K": 29}, "doping_at_that_power_factor_per_cm3": {"300 K": 4e+20, "600 K": 5e+20, "900 K": 7e+20}, "seebeck_coefficient_at_that_power_factor_microvolt_per_K": {"300 K": 159, "600 K": 185, "900 K": 191}, "gap_of_these_bands_eV": 2.63}, "structure": {"cell": {"a": 5.282, "c": 9.945}, "sites": [["Bi", "2b", 0, 0, 0], ["Pt", "2c", "1/3", "2/3", 0.25], ["Sb", "2d", "2/3", "1/3", 0.25], ["O", "12i", 0.0019, 0.3643, 0.6407]], "relaxed_in": "r²SCAN", "starting_structure": "a calculated one from the Alexandria database"}, "ground_state": {"method": "r²SCAN", "program": "dft", "energy_above_hull_meV_per_atom": 7, "magnetic_order": "none"}, "notes_on_the_results": {"notes": ["The bands are r²SCAN's, corrected by a fit to HSE06's own levels at 50 k-points. Near the edges the fit misses a point that is left out of it by about 11 meV, on average.", "The bands have a gap of 2.63 eV, against a gap of 1.66 eV in r²SCAN with spin–orbit coupling.", "Within 0.3 eV of their top, the valence bands have maxima at a point near k = (0.67, −0.33, 0.19) (2 valleys). Here k is in the reciprocal axes of the conventional cell. Valleys with a barrier of under 15 meV between them count as one. Where two bands cross, the interpolation can make the crossing look like a valley.", "The sums count the calculated bands' states within 1.2 eV of the band edges, with BoltzTraP2's limit on the Fermi function's argument (fd._FD_XMAX) set to 60. For the second set, our script finds the mean squared velocity at each energy in bins of 0.005 meV, on up to eight randomly shifted k-meshes.", "BoltzTraP2 interpolated the bands from 376 k-points that symmetry leaves distinct, and misses further points near the edges by about 1 meV. The crystal's lattice planes lie up to 9.9 Å apart, so each k-point near a band edge was put on a line of 16 across the zone, at right angles to those planes. As a check, the sums were repeated with lines of half as many, and with a Fourier series that is smoother from one line to the next, each time with other random shifts. That changes the given tables of Seebeck coefficients and conductivities by 2% or less, with a coefficient's size taken as at least 86 μV/K and at most 500."]}, "run_times": {"this_property": ["r²SCAN+SOC single point with band energies, 6 runs (18 atoms, 48 k-points): from 5 s (bands at 8 k-points) to 28 s (bands at 54 k-points) on 16 vCPUs (AMD EPYC), summing to 1.8 min.", "Gaussian-process model of a hybrid's correction to the bands, 4 runs: 1 s each on 4 vCPUs (AMD EPYC), summing to 4 s.", "HSE06+SOC single point with band energies, 7 runs (18 atoms, 32 k-points, bands at 6 k-points, light settings): 98 s to 2.1 min each on 32 vCPUs (AMD EPYC), summing to 13 min.", "r²SCAN+SOC single point with band energies, 3 runs (18 atoms, 48 k-points): from 33 s (bands at 81 k-points) to 62 s (bands at 82 k-points) on 16 vCPUs (Intel Xeon), summing to 2.6 min.", "BoltzTraP2, band interpolation and Boltzmann transport, 3 runs (18 atoms, 9 bands): from 18 s to 19 s (both of those: 376 irreducible k-points) on 4 vCPUs, summing to 56 s.", "BoltzTraP2, band interpolation and search for valleys (18 atoms, 9 bands, 137 irreducible k-points): 3 s on 4 vCPUs (Intel Xeon).", "Together these used 8.3 vCPU-hours."]}}